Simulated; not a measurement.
{"formula": "As2S3", "space_group": "P-1", "property": "infrared spectrum", "method": {"name": "r²SCAN+rVV10, from the harmonic vibrations at Γ and the Born charges, with the response to a field in r²SCAN", "program": "dft", "known_error": "In our tests of r²SCAN on 200 measured infrared and Raman lines of 41 crystals, half of the frequencies were within 1.6% and nine in ten within 7%, soft ones worst, but no intensity was compared with a measurement."}, "notes": ["By symmetry, the optical modes are 30Ag, seen in Raman spectra alone; and 27Au, seen in infrared spectra alone.", "The lines are at their harmonic, transverse frequencies. Stability away from Γ wasn't calculated. Only some are described one by one, mostly the strongest. Intensities are areas, averaged over directions and for a mole of the formula as it's written. A relative one has the largest as 100, and is null where symmetry forbids the line. Only the main shares of the kinetic energy are given. A line with no motion named may still stretch bonds.", "The remaining notes are on the crystal's structure and ground state.", "A real form can lie above another if it is made at high pressure or temperature. DFT can also misrank two forms, as r²SCAN puts rutile above anatase, and hcp Co above bcc.", "The gap in r²SCAN+rVV10 is typically 20 to 30% too narrow, by our tests."], "caution": "Some of these results are doubtful; see the notes after them.", "values": {"infrared_active_lines": 27, "strongest_line_cm-1": 306, "its_intensity_km_per_mol": 390, "total_intensity_km_per_mol": 1024, "highest_polar_longitudinal_frequency_cm-1": 392, "lines": [{"frequency_cm-1": 13, "symmetry": "Ag", "relative_intensity": null, "raman_active": true, "kinetic_energy": "As 59%, S 41%"}, {"frequency_cm-1": 195, "symmetry": "Au", "relative_intensity": 6, "raman_active": false, "kinetic_energy": "S 59%, As 41%"}, {"frequency_cm-1": 306, "symmetry": "Au", "relative_intensity": 100, "raman_active": false, "kinetic_energy": "S 73%, As 27%", "motion": "stretches As–S"}, {"frequency_cm-1": 308, "symmetry": "Au", "relative_intensity": 93, "raman_active": false, "kinetic_energy": "S 75%, As 25%", "motion": "stretches As–S"}, {"frequency_cm-1": 319, "symmetry": "Au", "relative_intensity": 8, "raman_active": false, "kinetic_energy": "S 76%, As 24%", "motion": "stretches As–S"}, {"frequency_cm-1": 334, "symmetry": "Au", "relative_intensity": 4, "raman_active": false, "kinetic_energy": "S 72%, As 28%", "motion": "stretches As–S"}, {"frequency_cm-1": 334, "symmetry": "Au", "relative_intensity": 3, "raman_active": false, "kinetic_energy": "S 75%, As 25%", "motion": "stretches As–S"}, {"frequency_cm-1": 362, "symmetry": "Au", "relative_intensity": 23, "raman_active": false, "kinetic_energy": "S 69%, As 31%", "motion": "stretches As–S"}, {"frequency_cm-1": 387, "symmetry": "Au", "relative_intensity": 5, "raman_active": false, "kinetic_energy": "S 77%, As 23%", "motion": "stretches As–S"}, {"frequency_cm-1": 391, "symmetry": "Au", "relative_intensity": 2, "raman_active": false, "kinetic_energy": "S 75%, As 25%", "motion": "stretches As–S"}], "all_absorbing_lines_cm-1": [58, 63, 73, 84, 96, 109, 123, 132, 133, 143, 161, 168, 175, 191, 195, 306, 308, 319, 334, 334, 341, 358, 362, 372, 378, 387, 391], "their_relative_intensities": [0, 0, 0, 1, 1, 1, 3, 1, 0, 3, 1, 2, 1, 0, 6, 100, 93, 8, 4, 3, 0, 3, 23, 2, 0, 5, 2]}, "structure": {"cell": {"a": 5.759, "b": 8.808, "c": 10.269, "alpha": 77.9, "beta": 76.13, "gamma": 89.86}, "sites": [["As", "2i", 0.0647, 0.137, 0.3317], ["As", "2i", 0.1882, 0.8271, 0.1626], ["As", "2i", 0.3763, 0.6763, 0.834], ["As", "2i", 0.3914, 0.3616, 0.6722], ["S", "2i", 0.0546, 0.2759, 0.6262], ["S", "2i", 0.0987, 0.0803, 0.1213], ["S", "2i", 0.2473, 0.4235, 0.8809], ["S", "2i", 0.2427, 0.3802, 0.2521], ["S", "2i", 0.3112, 0.776, 0.6228], ["S", "2i", 0.4986, 0.1182, 0.7555]], "relaxed_in": "r²SCAN+rVV10", "starting_structure": "a measured one from the Crystallography Open Database"}, "ground_state": {"method": "r²SCAN+rVV10", "program": "dft", "energy_above_hull_meV_per_atom": 6, "magnetic_order": "none"}, "notes_on_the_results": {"notes": ["The second strongest line, at 308 cm⁻¹, is 93% as strong as the strongest, so a small error could make them change places.", "The Born charges, as means over directions and each element's atoms, are 1.96 for As and −1.31 for S.", "The lowest vibration at Γ, at 13 cm⁻¹, is too near zero to tell whether the crystal would distort.", "The remaining notes are on the crystal's structure and ground state.", "The crystal lies 6 meV per atom above another structure of this formula, a measured one (COD 9008211) in space group P2_1/c."]}, "run_times": {"this_property": ["r²SCAN+rVV10 finite-difference Γ-point phonons with their ground state (20 atoms, 36 k-points): 20 min on 16 vCPUs (AMD EPYC).", "r²SCAN DFPT permittivity and Born charges with their ground state (20 atoms, 36 k-points, 192-point k-mesh for the field's response in a reduced basis): 9.8 min on 16 vCPUs (Intel Xeon).", "Together these used 8.0 vCPU-hours."]}}